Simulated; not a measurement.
{"formula": "BaMn3(PO4)3", "space_group": "Imma", "property": "Raman spectrum", "method": {"name": "harmonic modes at Γ, from force constants by displacements in r²SCAN+U", "program": "The DFT code, with our own scripts for the modes and their symmetries", "known_error": "In our tests on 11 magnets with a gap, ten of them with a U, half of 62 measured Raman lines were met within 1.2%, and nine in ten within 3.8%."}, "notes": ["Only a few kinds of bond are examined in naming a mode's motion, so it may also stretch others.", "Scattering by magnons is left out.", "The remaining notes are on the crystal's structure and ground state.", "In our tests on oxides of divalent Mn or Ni, the gap in r²SCAN with a U was mostly too narrow, by up to 1.8 eV.", "r²SCAN+U can choose the wrong magnetic order, or give one to a crystal that really has none."], "caution": "The crystal's structure or ground state is in some doubt; see the notes after the results.", "values": {"lines_allowed_by_symmetry": 54, "strongest_line_cm-1": null, "strongest_line_percent_of_area": null, "strongest_line_efficiency_1e-9_per_cm_per_sr": null, "total_efficiency_1e-9_per_cm_per_sr": null, "lines": [{"frequency_cm-1": 67, "symmetry": "B3g", "kinetic_energy_and_motion": "Ba 83%"}, {"frequency_cm-1": 79, "symmetry": "Ag", "kinetic_energy_and_motion": "Ba 71%, O 18%"}, {"frequency_cm-1": 79, "symmetry": "B1g", "kinetic_energy_and_motion": "Mn 41%, O 40%, P 19%; shifts PO₄ groups"}, {"frequency_cm-1": 88, "symmetry": "B2g", "kinetic_energy_and_motion": "Ba 73%"}, {"frequency_cm-1": 90, "symmetry": "B3g", "kinetic_energy_and_motion": "Mn 55%, O 31%"}, {"frequency_cm-1": 121, "symmetry": "B2g", "kinetic_energy_and_motion": "O 52%, Ba 21%, P 15%"}, {"frequency_cm-1": 122, "symmetry": "B1g", "kinetic_energy_and_motion": "Mn 69%, O 29%"}, {"frequency_cm-1": 127, "symmetry": "B3g", "kinetic_energy_and_motion": "Mn 63%, O 22%"}, {"frequency_cm-1": 147, "symmetry": "B1g", "kinetic_energy_and_motion": "O 65%, Mn 23%"}, {"frequency_cm-1": 167, "symmetry": "B3g", "kinetic_energy_and_motion": "O 64%, Mn 20%"}, {"frequency_cm-1": 177, "symmetry": "Ag", "kinetic_energy_and_motion": "O 56%, P 24%; shifts PO₄ groups"}, {"frequency_cm-1": 185, "symmetry": "B1g", "kinetic_energy_and_motion": "O 74%, Mn 21%; turns PO₄ groups"}, {"frequency_cm-1": 191, "symmetry": "B2g", "kinetic_energy_and_motion": "O 75%"}, {"frequency_cm-1": 207, "symmetry": "B3g", "kinetic_energy_and_motion": "O 73%"}, {"frequency_cm-1": 210, "symmetry": "Ag", "kinetic_energy_and_motion": "O 56%, P 22%, Ba 21%; shifts PO₄ groups"}, {"frequency_cm-1": 223, "symmetry": "B3g", "kinetic_energy_and_motion": "O 69%, P 27%; shifts PO₄ groups"}, {"frequency_cm-1": 224, "symmetry": "B2g", "kinetic_energy_and_motion": "O 96%; turns PO₄ groups"}, {"frequency_cm-1": 229, "symmetry": "B1g", "kinetic_energy_and_motion": "O 66%, Mn 20%; stretches Mn–O"}, {"frequency_cm-1": 243, "symmetry": "B1g", "kinetic_energy_and_motion": "O 76%, Mn 20%; turns PO₄ groups"}, {"frequency_cm-1": 254, "symmetry": "B2g", "kinetic_energy_and_motion": "O 49%, Mn 32%, P 19%"}, {"frequency_cm-1": 254, "symmetry": "B3g", "kinetic_energy_and_motion": "O 73%, Mn 19%; turns PO₄ groups"}, {"frequency_cm-1": 255, "symmetry": "Ag", "kinetic_energy_and_motion": "O 77%, Mn 21%; turns PO₄ groups"}, {"frequency_cm-1": 267, "symmetry": "B3g", "kinetic_energy_and_motion": "O 69%, P 18%; stretches Mn–O"}, {"frequency_cm-1": 276, "symmetry": "Ag", "kinetic_energy_and_motion": "Mn 61%, O 33%"}, {"frequency_cm-1": 296, "symmetry": "B1g", "kinetic_energy_and_motion": "O 89%; turns PO₄ groups"}, {"frequency_cm-1": 300, "symmetry": "B3g", "kinetic_energy_and_motion": "O 83%; turns PO₄ groups"}, {"frequency_cm-1": 313, "symmetry": "B2g", "kinetic_energy_and_motion": "O 59%, Mn 36%; stretches Mn–O"}, {"frequency_cm-1": 374, "symmetry": "B2g", "kinetic_energy_and_motion": "O 96%; bends PO₄ groups"}, {"frequency_cm-1": 412, "symmetry": "Ag", "kinetic_energy_and_motion": "O 98%; bends PO₄ groups"}, {"frequency_cm-1": 438, "symmetry": "B1g", "kinetic_energy_and_motion": "O 98%; bends PO₄ groups"}, {"frequency_cm-1": 445, "symmetry": "Ag", "kinetic_energy_and_motion": "O 99%; bends PO₄ groups"}, {"frequency_cm-1": 462, "symmetry": "B2g", "kinetic_energy_and_motion": "O 97%; bends PO₄ groups"}, {"frequency_cm-1": 474, "symmetry": "Ag", "kinetic_energy_and_motion": "O 99%; bends PO₄ groups"}, {"frequency_cm-1": 513, "symmetry": "B1g", "kinetic_energy_and_motion": "O 74%, P 25%; bends PO₄ groups"}, {"frequency_cm-1": 544, "symmetry": "B2g", "kinetic_energy_and_motion": "O 69%, P 29%; bends PO₄ groups"}, {"frequency_cm-1": 547, "symmetry": "B1g", "kinetic_energy_and_motion": "O 75%, P 25%; bends PO₄ groups"}, {"frequency_cm-1": 551, "symmetry": "B3g", "kinetic_energy_and_motion": "O 75%, P 24%; bends PO₄ groups"}, {"frequency_cm-1": 567, "symmetry": "B3g", "kinetic_energy_and_motion": "O 82%, P 17%; bends PO₄ groups"}, {"frequency_cm-1": 581, "symmetry": "B3g", "kinetic_energy_and_motion": "O 82%, P 18%; bends PO₄ groups"}, {"frequency_cm-1": 594, "symmetry": "Ag", "kinetic_energy_and_motion": "O 71%, P 28%; bends PO₄ groups"}, {"frequency_cm-1": 599, "symmetry": "B2g", "kinetic_energy_and_motion": "O 77%, P 23%; bends PO₄ groups"}, {"frequency_cm-1": 604, "symmetry": "Ag", "kinetic_energy_and_motion": "O 77%, P 23%; bends PO₄ groups"}, {"frequency_cm-1": 812, "symmetry": "B1g", "kinetic_energy_and_motion": "O 57%, P 43%; stretches P–O antisymmetrically"}, {"frequency_cm-1": 893, "symmetry": "B2g", "kinetic_energy_and_motion": "O 87%; stretches P–O"}, {"frequency_cm-1": 906, "symmetry": "B3g", "kinetic_energy_and_motion": "O 59%, P 41%; stretches P–O antisymmetrically"}, {"frequency_cm-1": 911, "symmetry": "Ag", "kinetic_energy_and_motion": "O 91%; stretches P–O"}, {"frequency_cm-1": 960, "symmetry": "Ag", "kinetic_energy_and_motion": "O 98%; stretches P–O symmetrically"}, {"frequency_cm-1": 989, "symmetry": "B2g", "kinetic_energy_and_motion": "O 64%, P 35%; stretches P–O antisymmetrically"}, {"frequency_cm-1": 1035, "symmetry": "Ag", "kinetic_energy_and_motion": "O 62%, P 38%; stretches P–O antisymmetrically"}, {"frequency_cm-1": 1051, "symmetry": "B2g", "kinetic_energy_and_motion": "O 67%, P 33%; stretches P–O antisymmetrically"}, {"frequency_cm-1": 1060, "symmetry": "Ag", "kinetic_energy_and_motion": "O 63%, P 37%; stretches P–O antisymmetrically"}, {"frequency_cm-1": 1096, "symmetry": "B1g", "kinetic_energy_and_motion": "O 56%, P 44%; stretches P–O antisymmetrically"}, {"frequency_cm-1": 1098, "symmetry": "B3g", "kinetic_energy_and_motion": "O 56%, P 44%; stretches P–O antisymmetrically"}, {"frequency_cm-1": 1107, "symmetry": "B3g", "kinetic_energy_and_motion": "O 54%, P 46%; stretches P–O antisymmetrically"}], "optical_modes_by_where_symmetry_allows_them": {"Raman": "14Ag + 12B1g + 13B2g + 15B3g", "infrared": "17B1u + 14B2u + 15B3u", "neither Raman nor infrared": "11Au"}}, "structure": {"cell": {"a": 10.407, "b": 14.005, "c": 6.729}, "sites": [["Ba", "4e", 0, 0.25, 0.3871], ["Mn", "4a", 0, 0, 0], ["Mn", "8g", 0.25, 0.6322, 0.25], ["P", "4e", 0, 0.25, 0.8995], ["P", "8g", 0.25, 0.0707, 0.25], ["O", "8h", 0, 0.1598, 0.0263], ["O", "8i", 0.1183, 0.25, 0.7581], ["O", "16j", 0.1381, 0.0018, 0.7999], ["O", "16j", 0.2113, 0.1304, 0.4287]], "relaxed_in": "r²SCAN+U (U = 1.7 eV on Mn)", "starting_structure": "a measured one from the Crystallography Open Database"}, "ground_state": {"method": "r²SCAN+U", "program": "dft", "energy_above_hull_meV_per_atom": 0, "magnetic_order": "ferromagnetic", "kind_of_order_is_decided_in_this_method": false}, "notes_on_the_results": {"notes": ["The lines' areas aren't calculated. The DFT code gives a magnet's only in a GGA, and in PBEsol without a U this one has no gap, or almost none.", "A separate calculation of its harmonic spectrum, by frozen waves, found no imaginary mode at its own wavevectors.", "The remaining notes are on the crystal's structure and ground state.", "The magnetic order is undecided, since the lowest states are too close to rank with confidence.", "The gap depends on the order: in r²SCAN+U and on the same k-points, another state, with opposed spins and no net moment, has a gap that is 0.09 eV wider."]}, "run_times": {"this_property": ["r²SCAN+U finite-difference Γ-point phonons with their ground state (38 atoms, 96 k-points, spin-polarised): 85 min on 16 vCPUs (AMD EPYC).", "PBEsol single point (38 atoms, 24 k-points, spin-polarised): 16 s on 4 vCPUs (AMD EPYC).", "Together these used 23 vCPU-hours."]}}